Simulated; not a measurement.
{"formula": "Mg14CuGa", "space_group": "P-6m2", "property": "plasma frequency and Fermi velocity", "method": {"name": "r²SCAN", "program": "The DFT code and BoltzTraP2 26.3.1", "known_error": "In our tests on 28 metals, its plasma frequencies missed the measured ones by 13% in the median and were mostly too high, most of all in the magnets Fe and FeSn, at 1.7 and 2.6 times the measured."}, "notes": ["BoltzTraP2 interpolated the bands from 2254 irreducible k-points. The sums over the Fermi surface are at 300 K, without spin–orbit coupling. The plasma frequency is Drude's, unscreened. All electrons are taken to have one mean free path λ, which isn't calculated. Correlations that make electrons heavier are left out."], "values": {"plasma_frequency_eV": 5.07, "rms_fermi_velocity_1e5_m_per_s": 8.06, "resistivity_times_mean_free_path_1e-16_ohm_m2": 16.6, "lowest_plasma_frequency_eV": 5.03, "highest_plasma_frequency_eV": 5.14, "resistivity_times_mean_free_path_along_best_axis_1e-16_ohm_m2": 16.5, "resistivity_times_mean_free_path_along_worst_axis_1e-16_ohm_m2": 16.7}, "structure": {"cell": {"a": 6.221, "c": 9.986}, "sites": [["Mg", "2g", 0, 0, 0.2511], ["Mg", "3j", 0.8346, 0.1654, 0], ["Mg", "3k", 0.8331, 0.1669, 0.5], ["Mg", "6n", 0.4957, 0.5043, 0.2452], ["Cu", "1c", "1/3", "2/3", 0], ["Ga", "1d", "1/3", "2/3", 0.5]], "relaxed_in": "r²SCAN", "starting_structure": "a calculated one from the Alexandria database"}, "ground_state": {"method": "r²SCAN", "program": "dft", "energy_above_hull_meV_per_atom": 59, "magnetic_order": "none"}, "notes_on_the_results": {"notes": ["The plasma frequency is 5.03 eV in the ab plane and 5.14 along c, with a root mean square of 5.07. On their own k-mesh, these sums have 0.32 states per eV and atom at the Fermi level.", "The resistivity times λ is 16.7 × 10⁻¹⁶ Ω m² in the ab plane and 16.5 along c, with a harmonic mean of 16.6."]}, "run_times": {"this_property": ["r²SCAN single point with band energies, 12 runs (16 atoms, 196 k-points): from 20 s (bands at 30 k-points) to 2.0 min (bands at 850 k-points) on 16 vCPUs, summing to 12 min.", "BoltzTraP2, band interpolation and Boltzmann transport, 6 runs (16 atoms, 11 bands): from 7 s (30 irreducible k-points) to 50 s (2,254 irreducible k-points) on 4 vCPUs (AMD EPYC), summing to 1.8 min.", "Together these used 3.2 vCPU-hours."]}}